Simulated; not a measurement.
{"formula": "CaHfTi2O7", "space_group": "P-1", "property": "point defect", "of": {"defect": "Nb on Hf's site", "site": ["Hf", "2i", 0.4993, 0.7551, 0.9739]}, "method": {"name": "DD-RSH-CAM supercell at one k-point, with the atoms held where r²SCAN left them after a search in PBEsol, and corrected for its size", "program": "Our DFT code for the hybrid's energies, with VASP 6.6.1 for the search and the defect's orbitals, our DFT code for the band gap and the permittivities, and pydefect 0.10.1 for the correction", "known_error": "Seventeen donors' levels were 0.19 eV from measured ones on average, but the six deeper than 0.1 eV were 0.4 off and the worst 1.7. Those checks against measurement, and any on this hybrid's levels in the notes, took its energies from VASP, and weren't repeated with our DFT code's, which are used here."}, "notes": ["Charges from +1 to −1 were calculated, in a supercell of 132 atoms whose images lie 12.4 Å apart. There, at one mean-value k-point, away from Γ, VASP relaxed eleven defect structures with PBEsol, and then, with r²SCAN, the best at each charge that the defect held. A relaxation stops, often at its first step in the second functional, once it is predicted to gain under 4 meV more in the first or 8 meV in the second, and that gain is counted. One that runs out of steps may have up to 50 meV left. The size correction (after Kumagai and Oba) uses a static permittivity of 37 to 56 by axis. Of two sites it is on the one that is lowest at a charge of +1, by 0.09 eV in PBEsol. Its other charges were started only there, and on another site its levels may differ.", "Only the nearest neighbours are listed, so longer bonds may be left out.", "The remaining notes are on the crystal's structure and ground state.", "In a wide-gap oxide of Ti, V, Nb, Ta, Mo or W, the gap in r²SCAN is typically 0 to 15% below the measured edge of absorption, by our tests."], "caution": "Some of these results are doubtful; see the notes after them.", "structure": {"cell": {"a": 7.188, "b": 7.216, "c": 11.335, "alpha": 81.03, "beta": 80.87, "gamma": 60.64}, "sites": [["Ca", "2i", 0.0002, 0.2451, 0.0095], ["Ca", "2i", 0.2527, 0.4995, 0.4998], ["Hf", "2i", 0.2544, 0.9989, 0.4756], ["Hf", "2i", 0.4993, 0.7551, 0.9739], ["Ti", "2i", 0.0838, 0.4774, 0.2531], ["Ti", "2i", 0.1272, 0.8768, 0.2454], ["Ti", "2i", 0.3589, 0.6341, 0.7475], ["Ti", "2i", 0.374, 0.1287, 0.7515], ["O", "2i", 0.0381, 0.882, 0.4178], ["O", "2i", 0.0666, 0.2226, 0.7858], ["O", "2i", 0.0775, 0.838, 0.7825], ["O", "2i", 0.1111, 0.3256, 0.4015], ["O", "2i", 0.1655, 0.3927, 0.1032], ["O", "2i", 0.2111, 0.8764, 0.0706], ["O", "2i", 0.2444, 0.4458, 0.7219], ["O", "2i", 0.2991, 0.5553, 0.2784], ["O", "2i", 0.3397, 0.9248, 0.2933], ["O", "2i", 0.3774, 0.1166, 0.5823], ["O", "2i", 0.3798, 0.705, 0.5734], ["O", "2i", 0.3808, 0.1247, 0.9207], ["O", "2i", 0.3841, 0.5344, 0.9163], ["O", "2i", 0.4438, 0.8353, 0.792]], "relaxed_in": "r²SCAN", "starting_structure": "a guess, made by putting other elements into another crystal's structure, and relaxing or resizing it with learned potentials"}, "values": {"host_band_gap_eV": 5.85, "stable_charges": [1, 0], "further_charges_may_be_stable": true, "transition_levels": [{"charges": "+1/0", "above_valence_band_eV": 4.36, "below_conduction_band_eV": 1.5}]}, "ground_state": {"method": "r²SCAN", "program": "our DFT code", "energy_above_hull_meV_per_atom": 0, "magnetic_order": "none"}, "notes_on_the_results": {"notes": ["VASP then ran DD-RSH-CAM on four of the defect's structures and on the perfect cell, with the atoms held. Those are the states that were stable in r²SCAN or might become so, with any other spin that lay lowest in PBEsol but that neither of the two could hold, and the hybrid hasn't tested any other charge. The valence-band top is the perfect cell's highest level, moved by r²SCAN's step from its k-point to the true top, and the gap of 5.9 eV is DD-RSH-CAM's by our DFT code. These values leave out spin–orbit coupling, which hardly changes the ground state's gap. DD-RSH-CAM's share of exact exchange falls from 100% at short range to 20% at long range, which is the inverse of the crystal's electronic permittivity, and is half way between at 0.3 Å. Where a band edge is made of d levels whose shell isn't full, DD-RSH-CAM's gap can be far too wide: by 1 to 3 eV in the monoxides from MnO to NiO (Liu et al., 2020, J. Phys.: Condens. Matter 32, 015502). In our tests it is 0.7 eV too wide in TiO₂, whose shell is empty, and in LiCoO₂, whose cobalt has no moment, it is 6.5 eV where HSE06 gives 4.2. Our DFT code then ran each of VASP's DD-RSH-CAM supercells again, with its own PAW files, starting from VASP's spins, and sought no other spin. The hybrid's energies and forces, the potentials for its size corrections and the perfect cell's levels are all our DFT code's. VASP's runs give only the shapes and heights of the defect's orbitals, which decide whether a state counts, and the atoms' shares of the spin.", "As the Fermi level rises through the gap, the defect's charge goes from +1 to 0. (+1/0) lies 4.36 eV above the valence-band top and 1.50 eV below the conduction-band bottom. No negative state was found to be stable in the gap.", "At a charge of +1, it has 7 O at 1.90 to 2.43 Å, where Hf had 7 O at 2.02 to 2.37 Å. At a charge of 0, with one unpaired electron and 93% of the atoms' spin on one Ti, it has 7 O at 1.91 to 2.46 Å, where Hf had 7 O at 2.02 to 2.37 Å.", "At a charge of +1, DD-RSH-CAM leaves a force of 1.8 eV/Å, net of any in the perfect cell, on an atom, so that state might gain up to some tenths of an eV by relaxing.", "Where Nb has a partly filled d or f shell, its levels are less sure, since its structures and spins come from semilocal functionals, and a hybrid too can misplace such a shell. At a charge of −1 the extra electrons spread widely from each of the search's usual starting structures that settled in PBEsol, whose conduction band lies too low. So four distorted starting structures were relaxed again at a k-point where that band lies 0.08 eV higher. None gave a settled structure with those electrons localised in the gap. A DX centre isn't ruled out."]}, "run_times": {"this_property": ["Our DFT code, r²SCAN DFPT permittivity and Born charges with their ground state (44 atoms, 24 k-points, further k-points of its own for the field's response): 93 s on 16 vCPUs (Intel Xeon).", "Our DFT code, RPA@r²SCAN dielectric matrix at one q-point with its ground state (44 atoms, 4 k-points, 2,102 empty bands, 100 eV screening cutoff): 5.9 min on 16 vCPUs (Intel Xeon).", "Our DFT code, DD-RSH-CAM single point (44 atoms, 12 k-points): 2.9 min on 16 vCPUs (AMD EPYC).", "Our DFT code, DD-RSH-CAM's screened stand-in single point with band energies (44 atoms, 12 k-points, bands at 5 k-points): 11 min on 16 vCPUs (Intel Xeon).", "Our DFT code, r²SCAN single point (44 atoms, 24 k-points): 7 s on 16 vCPUs (AMD EPYC).", "Our DFT code, HSE06 single point with band energies (44 atoms, 12 k-points, bands at 5 k-points): 4.2 min on 16 vCPUs (AMD EPYC).", "Our DFT code, r²SCAN single point with band energies (44 atoms, 48 k-points, bands at 4 k-points): 13 s on 16 vCPUs (AMD EPYC).", "Our DFT code, r²SCAN DFPT Γ-point phonons, permittivity and Born charges with their ground state (44 atoms, 24 k-points, further k-points of its own for the field's response): 12 min on 16 vCPUs (Intel Xeon).", "pydefect, finite-size charge corrections, 21 runs: 2 to 4 s each on 4 vCPUs, summing to 58 s.", "pydefect, finite-size charge corrections, 2 runs: 3 s each on 16 vCPUs (AMD EPYC).", "Our DFT code, DD-RSH-CAM single point of a supercell, 4 runs (132 atoms, 1 k-point): from 3.2 min to 34 min (spin-polarised) on 16 vCPUs (Intel Xeon), summing to 77 min.", "Our DFT code, DD-RSH-CAM single point of a supercell (132 atoms, 1 k-point): 14 min on 4 vCPUs (Intel Xeon).", "Its runs, timed or not, include those on the perfect crystal, and the semilocal search for the defect's structures."]}}